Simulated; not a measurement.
{"formula": "BiNiO3", "space_group": "R3", "property": "plasma frequency and Fermi velocity", "method": {"name": "r²SCAN+U (U = 2.4 eV on Ni)", "program": "The DFT code and BoltzTraP2 26.3.1", "known_error": "In our tests on 28 metals, its plasma frequencies missed the measured ones by 13% in the median and were mostly too high, most of all in the magnets Fe and FeSn, at 1.7 and 2.6 times the measured."}, "notes": ["BoltzTraP2 interpolated the bands from 14214 irreducible k-points. The sums over the Fermi surface are at 300 K, without spin–orbit coupling. The plasma frequency is Drude's, unscreened. All electrons are taken to have one mean free path λ, which isn't calculated. Correlations that make electrons heavier are left out.", "These figures depend on the U, and this method can leave a real Mott insulator metallic.", "These are the figures of the magnetic order that is given, and can change much with that order.", "The remaining notes are on the crystal's structure and ground state.", "The crystal's structure is within 0.1 Å of space group R3c.", "r²SCAN+U can choose the wrong magnetic order, or give one to a crystal that really has none."], "caution": "Some of these results are doubtful; see the notes after them.", "values": {"plasma_frequency_eV": 1.18, "rms_fermi_velocity_1e5_m_per_s": 2.07, "resistivity_times_mean_free_path_1e-16_ohm_m2": 81.6, "lowest_plasma_frequency_eV": 1.0, "highest_plasma_frequency_eV": 1.27, "resistivity_times_mean_free_path_along_best_axis_1e-16_ohm_m2": 72.0, "resistivity_times_mean_free_path_along_worst_axis_1e-16_ohm_m2": 112, "spin_polarisation_of_current_percent": 100}, "structure": {"cell": {"a": 5.478, "c": 13.364}, "sites": [["Bi", "3a", 0, 0, 0], ["Bi", "3a", 0, 0, 0.4988], ["Ni", "3a", 0, 0, 0.2258], ["Ni", "3a", 0, 0, 0.7226], ["O", "9b", 0.1079, 0.7627, 0.7962], ["O", "9b", 0.1117, 0.3565, 0.298]], "relaxed_in": "r²SCAN+U (U = 2.4 eV on Ni)", "starting_structure": "a calculated one from the Materials Project"}, "ground_state": {"method": "r²SCAN+U", "program": "dft", "energy_above_hull_meV_per_atom": 75, "magnetic_order": "ferromagnetic", "kind_of_order_is_decided_in_this_method": false}, "notes_on_the_results": {"notes": ["The plasma frequency is 1.27 eV in the ab plane and 1.00 along c, with a root mean square of 1.18.", "The resistivity times λ is 72.0 × 10⁻¹⁶ Ω m² in the ab plane and 112 along c, with a harmonic mean of 81.6.", "The mean plasma frequency is 1.18 eV for the majority spin and 0.01 eV for the minority spin, which add in squares. In these sums the two spins have 0.14 and 0.00 states per eV and atom. With one relaxation time, the current's spin polarisation is 100%, in favour of the majority spin.", "In this method it has few carriers, whose number rests on a slight overlap of the bands, so these figures are only rough.", "The remaining notes are on the crystal's structure and ground state.", "Started from a learned potential's guess instead, DFT relaxes the crystal into another form, with space group R3 and 12.31 Å³ per atom, which is 38 meV per atom lower.", "Another structure of this formula, one from the Materials Project in space group P2_1/m, lies 42 meV per atom below the crystal.", "The Ni ions lie on a symmetry axis and, by a rough count from the net moment, may have their d level partly filled, and no run started from a Jahn–Teller distortion that alternates from ion to ion. So r²SCAN+U could have missed a gap that needs such a distortion, or an order of the orbitals or charges.", "The crystal comes out as a metal with its U, which suits insulators: a U favours moments, and an order of charges or orbitals that would open a gap can be missed."]}, "run_times": {"this_property": ["r²SCAN+U single point with band energies, 39 runs (10 atoms, 10×10×10 k-mesh, spin-polarised): from 23 s (bands at 125 k-points) to 2.5 min (bands at 771 k-points) on 16 vCPUs, summing to 39 min.", "BoltzTraP2, band interpolation and Boltzmann transport, 4 runs (10 atoms, 8 bands): from 5 s (125 irreducible k-points) to 31 s (2,314 irreducible k-points) on 4 vCPUs (Intel Xeon), summing to 48 s.", "BoltzTraP2, band interpolation and Boltzmann transport, 2 runs (10 atoms, 8 bands): 2.1 min (6,564 irreducible k-points) and 12 min (14,214 irreducible k-points) on 32 vCPUs (Intel Xeon).", "Together these used 18 vCPU-hours."]}}